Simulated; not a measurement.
{"material": "amorphous Si₅₇Mg₃₂Sc₁₁ oxide", "family": "silicate, aluminate and oxynitride glasses", "design": {"Al": 0, "Mg": 32, "Sr": 0, "La": 0, "Y": 0, "Sc": 11, "Ta": 0, "Ti": 0, "nitrogen": 0}, "nominal_atomic_percent": {"Si": 21.71, "Mg": 12.19, "Sc": 4.19, "O": 61.91}, "method": "A learned potential (a NEP fitted to r²SCAN) cooled 16 melts of about 399 atoms from 3920 K at 7 K/ps in LAMMPS. Anions were kept from pairing in the melts, and any percentage of N in the name is of the anions. The densities and neighbours are the potential's, at 300 K, over the 16 that stayed amorphous. The mean coordination counts the anions around a cation, which lie within 2.7 Å of Mg, 2.75 Å of Sc and 2.1 Å of Si. The neighbours are counted in the same way. The rest are means over small cells, which the potential quenched faster. r²SCAN in the DFT code relaxed the atoms without spin, in a cell whose volume the potential had set, and HSE06 was run on the result. A gap lies between a cell's highest filled and lowest empty levels at Γ, so tail and defect states count. The formation energy is from the elements' crystals and O₂ and N₂ molecules, with no correction. The quench is many orders of magnitude faster than any real melt's, and the glass has no hydrogen or pores, so a deposited film may be denser or lighter. This composition may crystallise or unmix when it is really melted.", "check_against_measurements": {"summary": "This method's density was compared with 56 measurements on bulk silicate, aluminate and oxynitride glasses, of which 23 were new after the potential's last refit. It was 4% low on average and 11% low at worst, in the only glass with Ta, and a change between two glasses was off by 3.7% (root mean square). Only one glass had Ti, and every one with nitrogen also had Mg, Sr, Sc, Y or La. The number density is the same quantity over the known mean mass, so it has the same errors. No deposited film was compared, and nor was any gap, formation energy or coordination number.", "properties": {"density": {"bar": "met", "least_change_taken_as_resolved": "8%"}, "number density": {"bar": "met", "least_change_taken_as_resolved": "8%"}}}, "density_g_per_cm3": {"mean": 2.625, "standard_error": 0.011}, "atoms_per_nm3": {"mean": 75.809, "standard_error": 0.319}, "mean_coordination": {"mean": 4.419, "standard_error": 0.007}, "formation_energy_ev_per_atom": {"mean": -3.003, "standard_error": 0.008}, "r2scan_gap_ev": {"mean": 4.482, "standard_error": 0.112}, "hse06_gap_ev": {"mean": 5.673, "standard_error": 0.071}, "each_glass_density_g_per_cm3": [2.625, 2.678, 2.594, 2.668, 2.57, 2.663, 2.553, 2.593, 2.601, 2.645, 2.631, 2.593, 2.72, 2.657, 2.617, 2.588], "neighbours": {"Mg": {"O": {"number": 4.774, "distance_angstrom": 2.087}}, "Sc": {"O": {"number": 5.549, "distance_angstrom": 2.146}}, "Si": {"O": {"number": 4.001, "distance_angstrom": 1.631}}}, "small_cells": {"asked": 6, "relaxed": 6, "with_hse06": 6, "whose_relaxation_ended_early": 0, "with_crystalline_order": 0}, "run_times": ["a learned potential's quench at 7 K/ps in LAMMPS, 4 melts to a run, 4 runs (399 atoms): 4,767 to 5,660 s each on 4 vCPUs (AMD EPYC).", "a learned potential's quench of 6 small cells in LAMMPS (81 atoms): 290 s on 4 vCPUs (AMD EPYC).", "r²SCAN relaxation, 6 runs (79 to 81 atoms): 33 to 104 s each on 16 vCPUs (Intel Xeon).", "r²SCAN single point, 6 runs (79 to 81 atoms): 7 to 14 s each on 16 vCPUs (Intel Xeon).", "HSE06 single point, 6 runs (79 to 81 atoms): 16 to 38 s each on 16 vCPUs (Intel Xeon)."]}